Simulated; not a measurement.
{"formula": "MgGeN2", "space_group": "Cm", "property": "point defect", "of": {"defect": "Li on Mg's site", "site": ["Mg", "2a", 0.2491, 0, 0.7536]}, "method": {"name": "HSE06 supercell at one k-point, with the atoms held where r²SCAN left them after a search in PBEsol, and corrected for its size", "program": "VASP 6.6.1, with our DFT code for the band gap and the permittivities, and pydefect 0.10.1 for the correction", "known_error": "Only two deep acceptors' levels were checked, which were 0.06 and 0.13 eV deeper than measured; it binds localised holes less deeply than our study in r²SCAN, by up to 2 eV in the widest gaps."}, "notes": ["Charges from +1 to −1 were calculated, in a supercell of 80 atoms whose images lie 10.5 Å apart. There, at one mean-value k-point, away from Γ, VASP relaxed nine defect structures with PBEsol, and then, with r²SCAN, the best at each charge that the defect held. A relaxation stops, often at its first step in the second functional, once it is predicted to gain under 4 meV more in the first or 8 meV in the second, and that gain is counted. One that runs out of steps may have up to 50 meV left. The size correction (after Kumagai and Oba) uses a static permittivity of 7.8 to 10.1 by axis. Of two sites it is on the one that is lowest at a charge of −1, by 0.07 eV in PBEsol. Its other charges were started only there, and on another site its levels may differ.", "Only the nearest neighbours are listed, so longer bonds may be left out.", "The remaining notes are on the crystal's structure and ground state.", "The gap in r²SCAN is typically 20 to 30% too narrow, by our tests."], "caution": "Some of these results are doubtful; see the notes after them.", "values": {"host_band_gap_eV": 2.76, "stable_charges": [0, -1], "further_charges_may_be_stable": true, "transition_levels": [{"charges": "0/-1", "above_valence_band_eV": 0.66, "below_conduction_band_eV": 2.1}]}, "structure": {"cell": {"a": 10.547, "b": 3.149, "c": 5.738, "beta": 98.56}, "sites": [["Mg", "2a", 0, 0, 0], ["Mg", "2a", 0.2491, 0, 0.7536], ["Ge", "2a", 0.4955, 0, 0.5144], ["Ge", "2a", 0.7463, 0, 0.2661], ["N", "2a", 0.2004, 0, 0.0944], ["N", "2a", 0.4428, 0, 0.7956], ["N", "2a", 0.6728, 0, 0.5405], ["N", "2a", 0.9296, 0, 0.3325]], "relaxed_in": "r²SCAN", "starting_structure": "a calculated one from the Alexandria database"}, "ground_state": {"method": "r²SCAN", "program": "our DFT code", "energy_above_hull_meV_per_atom": 99, "magnetic_order": "none"}, "notes_on_the_results": {"notes": ["VASP then ran HSE06 on three of the defect's structures and on the perfect cell, with the atoms held. Those are the states that were stable in r²SCAN or might become so, and the hybrid hasn't tested any other charge. The valence-band top is the perfect cell's highest level, moved by r²SCAN's step from its k-point to the true top, and the gap of 2.8 eV is HSE06's by our DFT code.", "As the Fermi level rises through the gap, the defect's charge goes from 0 to −1. (0/−1) lies 0.66 eV above the valence-band top and 2.10 eV below the conduction-band bottom. No positive state was found to be stable in the gap (but no starting structure put a second hole into the first one's distortion).", "Counting from the valence-band top, the study from r²SCAN's energies, in the same gap, has (0/−1) at 0.82 eV. That study's energy at a charge of 0 isn't plain r²SCAN's, whose self-interaction tends to spread a carrier. The trapped hole's energy is taken from its orbital, as calculated in the same structure without that carrier.", "At a charge of −1, it has 4 N at 1.99 to 2.10 Å, where Mg had 4 N at 2.02 to 2.09 Å. At a charge of 0, with one unpaired electron and 60% of the atoms' spin on one N, it has 4 N at 2.03 to 2.09 Å, where Mg had 4 N at 2.02 to 2.09 Å.", "With self-interaction taken out, the study in r²SCAN traps a hole 0.82 eV from the valence-band top, at a charge of 0. Methods can differ by half an eV or more on such a carrier, even on one structure.", "HSE06 often makes so wide a gap too narrow, by a few tenths of an eV or, in the widest, by over 2 eV, so levels may lie further from one edge or both than is given, and one just inside the true gap may be missed.", "The remaining notes are on the crystal's structure and ground state.", "The crystal lies 99 meV per atom above another structure of this formula, one from the Materials Project in space group Pna2_1."]}, "run_times": {"this_property": ["Our DFT code, r²SCAN single point (8 atoms, 96 k-points): 9 s on 4 vCPUs (Intel Xeon).", "Our DFT code, HSE06 single point with band energies (8 atoms, 96 k-points, bands at 2 k-points): 14 min on 16 vCPUs (Intel Xeon).", "Our DFT code, r²SCAN single point with band energies (8 atoms, 225 k-points, bands at 4 k-points): 12 s on 4 vCPUs (Intel Xeon).", "Our DFT code, r²SCAN DFPT Γ-point phonons, permittivity and Born charges with their ground state (8 atoms, 160 k-points, further k-points of its own for the field's response): 42 s on 16 vCPUs (Intel Xeon).", "pydefect, finite-size charge corrections, 15 runs: 2 s each on 4 vCPUs (AMD EPYC), summing to 30 s.", "Its runs, timed or not, include those on the perfect crystal, and the semilocal search for the defect's structures."]}}